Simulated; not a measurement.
{"film": "Ni2Al3", "face": "Ni₂Al₃(10-11)", "precursor": "NiCp2", "co_reactants": ["Al(N(CH3)2)3", "H2"], "abbreviations": {"CpH": "cyclopentadiene, C5H6", "Cp": "cyclopentadienyl, C5H5"}, "about": "A calculated cycle of thermal atomic layer deposition (ALD), in growth on one face of the film itself, so it says nothing of nucleation on another material. Its values are calculated, and use a measurement only where they say so. The precursor and the process may never have been tried, and volatility wasn't calculated. * marks an adsorbed species, (g) a gas and (s) a solid. Formulas show which atoms are joined, and no multiple bonds.", "caveat": "In rev-vdW-DF2's tests of this slab with Cl, CO and an adatom, a finer k-mesh than the energies' moved an energy of adsorption by up to 0.01 eV (0.9%), a wider cell (where the site was the same) by 0.01 eV (0.9%), and more held layers by 0.04 eV (2.9%), where the percentages are of those energies' mean size.", "series": ["Thermal ALD on Ni₂Al₃(10-11) with Al(N(CH3)2)3 and then H2, in which the metal's precursor changes", "Thermal ALD on Ni₂Al₃(10-11) from NiCp2, in which the co-reactant changes", "Thermal ALD from NiCp2 and Al(N(CH3)2)3 and then H2, in which the film or its face changes"], "conditions": "NiCp2 at 10 Pa for 2 s, then Al(N(CH3)2)3 at 100 Pa for 10 s, then H2 at 100 Pa for 10 s, each followed by 5 s in vacuum. Single Al(N(CH3)2)3 units are in equilibrium with larger molecules, which are taken to land as such units with no barrier.", "method": {"slab": "The slab was cut from the crystal at rev-vdW-DF2's lattice (a = 4.023, c = 4.895 Å), and is 8.5 Å thick, with its lowest 56% of atoms held and Al outermost. In rev-vdW-DF2 it had the lowest surface energy of 27 endings of 9 low-index faces that aren't polar, each in its smallest cell, at chemical potentials midway between those of the film's equilibria with its two neighbouring solids.", "dft": "Plane-wave PAW DFT in our DFT code. Each adsorbed fragment and each step was calculated alone on a slab about 11 to 14 Å wide. Learned potentials proposed poses and paths, and rev-vdW-DF2 gave the structures and the adsorbates' harmonic vibrations. r²SCAN+rVV10, optB88-vdW and RPBE are single points on those. optB88-vdW is close kin to rev-vdW-DF2, so their agreement shows little. RPBE has no dispersion, and can leave a molecule unbound on those structures, which acts as a false barrier to its landing, so its kinetics means little for bulky precursors.", "network": "The steps were listed by rule: the loss of each ligand, the scissions of small fragments, chosen transfers of H and of ligands, and the ways to volatile products. A step outside that list may be faster. A metal complex or silane that any of our cycles doses is taken only in the pose in which it lands, even where a step makes it on the face. Some have a form that is lower by 0.2 to about 2 eV, so such a step can be far too slow. A larger ligand breaks down only by the one or two routes that a rough search with the learned potential PET-MAD found easiest, and takes H in one order. That choice matters: for one Ru precursor, adding other cycles' carbon fragments cut the growth 7 to 600 times, and the precursor's own deposition thousands of times. The co-reactant by itself runs on all this cycle's steps, which depend on the precursor's ligands, so its own deposit, and whether growth counts as self-limited, can differ greatly between cycles on one face.", "rates": "Harmonic transition-state theory, on the adsorbates' own modes less a saddle's lowest, with those under 50 cm⁻¹ raised to that, and ideal gases with their full entropy. There's no tunnelling, and equivalent paths count once. Diffusion and a molecule's landing in its adsorbed state are assumed to have no barrier. An atom joins or leaves a solid, with no barrier, as a bare adatom. On a flat face a lone one usually lies well above the solid, so the last ligand may leave more easily at a real step or island. A metal atom can also do so with one of the face's O, as at a kink, and in a further run with one halogen. Either can give etching, which may or may not be real. Where DFT's layers of a compound film's own elements, or of Al or Zn, gather into islands, atoms also pass straight between those and the solids, which can speed etching as well as growth, though a step's values are a lone adatom's. Other atoms first have to leave theirs.", "simulation": "Our own mean-field rate equations, with 15 sites a nm² and nothing fitted to measurements, ran from the clean face for up to 100 cycles. Residues can go on building up for thousands, so even a growth that isn't marked as still changing may later fall, or stop. By-products never return, one with a metal, Si or B but no C or H leaves no faster than its vapour pressure in that functional allows (where it isn't also a reactant, and the calculated solids and 100 Pa of O2 can make it up; RPBE's is often many powers of ten above the others', and can give false etching), and the face keeps its structure. In a cycle, residues stay on top and block the face, and a solid that their chemical potentials favour is only noted. The precursor was also run by itself, on the steps that all its cycles on this face share, and once more with its metal's carbides, nitrides, oxides and phosphides free to grow and one atomic layer of the film within reach. Any carbon of its own can also become graphite, with no barrier, in a third such run, and in no other. In those three its own O, and its N except on a nitride, are crowded as its other fragments are. No other solid has a surface of its own, so the model can miss the growth of an oxide that ends a real window. The cycles ended sooner only where they repeated exactly, or were very slow to integrate. Any others are marked as still changing if their deposit varied by over 5% plus 0.005 atoms a nm² in the last 30, unless they swing. A swing's mean can depend on the time steps. The metal and each calculated compound of the film's two elements can grow, with no barrier to nucleation or to mixing, though a bare metal atom reaches a compound only through its pure solid, and one atomic layer of the earlier film can react in each cycle, or in the whole of a reactant's run by itself. Many windows rest on that depth. Bare foreign adatoms that are under 1e-20 a site name no solid, unless the face also holds islands of them, or bare carbon chains.", "crowding": "A fragment's binding weakens as in DFT's layers of it, or of one with the same two or more atoms other than H, and steeply beyond the densest, which a small cell can make too sharp for a large ligand. Any other, and NH3, is raised by the layer's spreading pressure times its van der Waals footprint, and if it's volatile by at most its binding. Any attraction in DFT's layers is left out, unless single atoms gather into islands. A gas with a calculated vapour pressure counts as volatile above 1e-4 Pa, a sharp switch that can itself start or stop the growth. Only this cycle's own layers lend their curves, so another cycle on this face may crowd the same fragment differently. A molecule that may lie on top of the layer takes almost no room, so one that evaporates slowly can pile up past a layer. A metal complex's saddle is raised as its reactants are, and any other by the mean of its two sides. There are no hydrogen bonds between unlike species, so NH3 and H2O are hindered too much. In 5678 of our rev-vdW-DF2 calculations of a fragment or a saddle in a layer of another, made after this rule was chosen, the mean rise was 0.52 eV, and 0.80 eV by this rule, whose mean error was 0.50 eV (77% of the rises' mean size). 40% of those layers were of O, CO, Cl or F, and 75% on pure metals. A full layer can jam, since a step's products need their whole size in it, which can give a false lack of growth. Growth can be very sensitive to those sizes: making one residue 7% smaller cut one cycle's a hundredfold, and giving fragments that differ only in H their own sizes, in place of one, moved some onsets by over 200 K, in several functionals alike. The model also assumes that H crowds only H, that bare metal atoms crowd only each other, that a co-reactant's own O, N, halogen, Si, B, Al or Zn species crowd only each other (but for O beside a halide or oxide precursor), and that all the rest crowd each other. In DFT's layers those groups do crowd each other. The assumption stands in for a real layer's defects and for reactions on top of it, so the groups' amounts can add up to more than a real face holds. One further run has a single group. Where a layer was calculated in two cells, and its lone fragment binds more strongly in the wider one than in the narrower, that gain is left out, as is any smaller repulsion."}, "checks_against_measurements": ["This model missed our pass mark against published processes (70% of each outcome right, and temperatures within 50 K, better than guessing their median and 75% in order). So did an earlier version, whose cases guided its changes. It ran at its own doses, on flat faces, and is fitted to no case, but wasn't built blind to any. Growth counted, self-limited or not, at any temperature that the paper tried, unless one foreign solid stayed favoured. The figures are rev-vdW-DF2's. Its new cases are too few for a pass. Of 6 processes that grew the metal, it grew it in 3, but all of those are just old cases with one more dose. In 6 that grew an oxide or a nitride, it grew no metal, but nothing else either. For 7 precursors, its temperatures of decomposition were a mean 219 K from the published ones (42% of the absolute temperature; +162 K with its sign), or 120 K (23%; +40 K) if their carbon can become graphite, against 85 K for guessing their median. Many of the published ones are only upper bounds, and one is disputed. On the old cases, which are no test of the changes, it grew the metal in 19 of the 24 that did (RPBE in 4, and rev-vdW-DF2 in 2 if every adsorbate crowds every other), and wrongly in 3 of the 11 that didn't. It was off by 78 K (16%; +58 K) in 18 lowest reported temperatures of growth, against 47 K for guessing, and by 267 K (50%; +255 K) in 8 of decomposition, or 126 K (24%; +37 K) with graphite, against 86 K. Temperatures outside 50 to 650 °C count as those ends, and without graphite 9 of the 15 precursors didn't decompose below 650 °C. Most of the processes that grew the metal burn the ligands of Ru, Rh or Ir, and none confirms the model's growth from a chloride, or of a silicide or an aluminide.", "The model also missed our pass mark on published processes for Co, Cu, Ni, Pt, W and four nitrides, with no silicide or aluminide among them. They were listed beforehand, but the model was then changed after runs on closely related cycles, and a few weren't calculated. In rev-vdW-DF2 it grew the metal in 13 of 15 that did (7 if every adsorbate crowds every other, and 4 in RPBE), though two of those were only a Cu precursor's own decomposition. The count stayed at 13 until more of nitrogen's steps were added, which made it 14, but that came after these results had been seen, so the gain is no test. It grew the metal in just 2 of 12 more that had been set aside as poorer tests. It grew a conducting nitride in 2 of 10 that did, and only from 450 °C. Of 28 that gave an oxide, another nitride or nothing, it wrongly grew the conductor in 11 (4 with that crowding), and nothing in 14. With O₂ or O₃ as the only co-reactant, all 12 processes of Co, Cu, Ni and W really gave oxides, but it gave the metal in 7. It was off by a mean 122 K (23% of the absolute temperature; +89 K with its sign) in 11 lowest reported temperatures of growth, most of all on the nitrides, against 79 K for guessing their median. In 11 temperatures of decomposition, many only bounds and none on Cu or Ni, it was off by 264 K (51%; +264 K), or 135 K (26%; +84 K) with graphite, against 66 K. Those figures count as 650 °C the 2 that didn't grow below that, and the 7 that didn't decompose (1 with graphite).", "Against the tabulated enthalpies of 26 whole reactions of 12 precursors (halides, carbonyls and RuO₄), for each molecule of precursor, the mean absolute error was 1.57 eV (47% of the mean size) in rev-vdW-DF2, 1.59 (47%) in r²SCAN+rVV10, 1.94 (57%) in optB88-vdW and 1.76 (52%) in RPBE. Every one was too far uphill in every method, so the methods' spread doesn't show this error. VASP repeated three of them in all but RPBE, and was a further 0.05 to 0.36 eV uphill (2% to 13% of the error). In rev-vdW-DF2, 93 differences between them of over 0.3 eV (5.1 on average) were 15% off, and 95% had the right sign. So rev-vdW-DF2 missed our pass mark (0.5 eV and 15%). For 3 that burn two precursors' ligands, the mean absolute error was 5.53 eV (8.9% of the mean size) in rev-vdW-DF2, 4.46 (7.1%) in r²SCAN+rVV10, 5.67 (9.1%) in optB88-vdW and 4.88 (7.8%) in RPBE. So rev-vdW-DF2 missed our pass mark (the same).", "Against 15 barriers of small molecules on Ru, Rh, Ir and NiAl, derived from measurements (three are those of functionals that match molecular beams, one of them RPBE), the mean absolute error was 0.41 eV (46% of the mean size) in rev-vdW-DF2, 0.50 (55%) in r²SCAN+rVV10, 0.35 (39%) in optB88-vdW and 0.16 (18%) in RPBE. On average rev-vdW-DF2 put the 7 from the gas 0.56 eV (77%) too low, the 5 splittings on the surface 0.29 eV (31%) too low and the 3 recombinations 0.28 eV (22%) too high. In rev-vdW-DF2, 29 differences between them of over 0.2 eV (0.87 on average) were 58% off, and 86% had the right sign. So rev-vdW-DF2 missed our pass mark (0.2 eV and 25%, with differences under 50% off and 85% right in sign). RPBE met it. Trends between faces are barely tested. No measured case had a halogen, a precursor or a large ligand, or was on Mo or a silicide.", "Against 9 binding energies of H, O and small molecules on Ru, Rh and Ir, derived from measurements, the mean absolute error was 0.33 eV (29% of the mean size) in rev-vdW-DF2, 0.49 (43%) in r²SCAN+rVV10, 0.33 (29%) in optB88-vdW and 0.29 (25%) in RPBE. In rev-vdW-DF2, all of them were too strong. RPBE's error is mostly that of NH₃ and two alkanes, which it binds too weakly or not at all. In rev-vdW-DF2, 7 differences between them of over 0.2 eV (0.61 on average) were 25% off, and 100% had the right sign. So rev-vdW-DF2 missed our pass mark (0.2 eV and 25%, with differences under 50% off and 85% right in sign). Trends between faces are barely tested. No measured case had a halogen, a precursor or a large ligand, or was on Mo or a compound."], "this_network": {"fragments": 82, "steps": {"with a saddle": 117, "with no saddle on their lowest proposed path": 1, "with an estimated top": 2}, "layers": 16}, "how_steps_are_given": "Each functional's list is the reaction energy and the barrier (electronic, in eV), and log10 of the rate constant per second at 200, 300 and 400 °C. All are for the bare face, and count from reactants that lie apart, so crowding changes them. A rate is the constant times each reactant's coverage, and a landing's is for one site at its dose's pressure. The bonds and the prefactor are rev-vdW-DF2's, and the prefactor goes with the electronic barrier at 300 °C. The lists of fastest steps rank only scissions, chosen transfers and desorption, and not additions or most other reverse steps, which may be faster.", "cycle": {"simulation": "rev-vdW-DF2's at 575 °C", "outcome": "self-limited growth, off the film's composition, with solid AlN favoured", "its last cycle's balance for each Ni atom, to two figures, without traces but with side reactions, which an endless supply of gas can make huge": "NiCp2(g) + 5.8 Al(N(CH3)2)3(g) → 0.032 Ni2Al3(s) + 0.011 Ni3Al4(s) + 0.9 NiAl3(s) + 1.6 Al(s) + 1.3 AlCp(g) + 12 CH3NCH2(g) + 4.3 C2H2(g) + 5.1 HCN(g) + 16 H2(g)", "route": "One closed route along that cycle's net flows, for one unit of NiAl3. Others run beside it, so its net reaction needn't be the balance. On balance this route takes up no H2.", "net": {"reaction": "NiCp2(g) + 3 Al(N(CH3)2)3(g) → NiAl3(s) + 9 CH3NCH2(g) + 5 C2H2(g) + 9/2 H2(g)", "electronic energy, and free energy at 200, 300 and 400 °C with each gas at 1 bar, in eV": {"rev-vdW-DF2": [20.98, 8.25, 6.01, 3.75], "r²SCAN+rVV10": [23.11, 10.38, 8.14, 5.89], "optB88-vdW": [21.11, 8.38, 6.14, 3.88], "RPBE": [17.64, 4.91, 2.67, 0.42]}, "agreement": "The functionals agree on the sign at 300 °C, where they differ by up to 5.47 eV, or 95% of its mean size.", "by_other_methods": {"about": "Enthalpy at 298 K, partly from measurement. The gases and the solid's free atoms are in each method, in Gaussians, with rev-vdW-DF2's vibrations. The atoms condense by their elements' measured enthalpies of sublimation (CRC Handbook, 2000), and a compound forms from its elements in rev-vdW-DF2. It has no spin–orbit coupling, whose lowering of a heavy atom would put deposition further downhill. No rate or simulation uses it. Against the tabulated enthalpies of 12 reductions of gaseous halides and oxides by H₂, the mean absolute error was 0.46 eV (20% of the mean size) in ωB97M-V, 0.55 (23%) in ωB97M(2) and 0.35 (15%) in CCSD(T). So ωB97M-V missed our pass mark (0.5 eV and 15%). On the 26 reactions by which the slabs' methods were checked, the mean absolute error was 0.72 eV (21% of the mean size) in ωB97M-V, 0.85 (25%) in ωB97M(2) and 0.32 (9.4%) in CCSD(T). On the 3 that burn ligands, the mean absolute error was 1.68 eV (2.7% of the mean size) in ωB97M-V, 1.68 (2.7%) in ωB97M(2) and 0.32 (2.1%) in CCSD(T) (on the 1 that gave a value). No scored case had Rh or Ir. The double hybrid ωB97M(2) can break down on Ni and Co complexes: it gives 4.0 eV for Ni(CO)4 → Ni + 4 CO, over twice CCSD(T)'s 1.9. No scored case had Co.", "enthalpy_at_25_°C_eV": {"CCSD(T)": 19.59, "ωB97M-V": 19.87, "ωB97M(2)": 20.51}}}, "doses": [{"dose": "NiCp2", "sum": "NiCp2(g) + 3 Al* → NiAl3(s) + 2 C2H2(g) + 2 H2(g) + 2 C2* + 2 CH*", "steps": [{"step": "NiCp2(g) → NiCp2*", "rev-vdW-DF2": [-1.91, 0.0, 3.8, 3.7, 3.7], "r²SCAN+rVV10": [-1.6, 0.0, 3.8, 3.7, 3.7], "optB88-vdW": [-1.95, 0.0, 3.8, 3.7, 3.7], "RPBE": [-0.85, 0.0, 3.8, 3.7, 3.7]}, {"step": "NiCp2* → Ni(cyclo[CCHCHCHCH])(Cp)* + H*", "rev-vdW-DF2": [-2.39, 0.3, 2.6, 4.2], "r²SCAN+rVV10": [-2.48, 1.42, -0.3, 2.0, 3.7], "optB88-vdW": [-2.47, 1.33, 0.6, 2.8, 4.4], "RPBE": [-1.8, 1.38, 0.0, 2.3, 4.0], "bonds_at_the_saddle": "C–H 1.75 Å", "log10_prefactor": 14.5}, {"step": "Ni(cyclo[CCHCHCHCH])(Cp)* → Ni(Cp)* + cyclo[CCHCHCHCH]*", "rev-vdW-DF2": [-0.73, 0.31, 10.6, 11.1, 11.5], "r²SCAN+rVV10": [-0.84, 0.41, 9.5, 10.3, 10.8], "optB88-vdW": [-0.74, 0.26, 11.1, 11.6, 11.9], "RPBE": [-0.94, 0.31, 10.6, 11.2, 11.6], "bonds_at_the_saddle": "Ni–C 2.75 Å", "log10_prefactor": 13.9}, {"step": "Ni(Cp)* → Ni(cyclo[CCHCHCHCH])* + H*", "rev-vdW-DF2": [0.26, 1.57, -2.4, 0.2, 2.0], "r²SCAN+rVV10": [0.27, 1.71, -3.9, -1.0, 1.0], "optB88-vdW": [0.21, 1.6, -2.7, 0.0, 1.8], "RPBE": [0.33, 1.71, -3.8, -1.0, 1.0], "bonds_at_the_saddle": "C–H 1.58 Å", "log10_prefactor": 14.0}, {"step": "Ni(cyclo[CCHCHCHCH])* → Ni* + cyclo[CCHCHCHCH]*", "rev-vdW-DF2": [0.49, 1.46, -1.6, 1.0, 2.9], "r²SCAN+rVV10": [0.84, 1.75, -4.6, -1.5, 0.8], "optB88-vdW": [0.36, 1.39, -0.9, 1.7, 3.4], "RPBE": [0.53, 1.59, -3.0, -0.1, 2.0], "bonds_at_the_saddle": "Ni–C 3.08 Å", "log10_prefactor": 13.9}, {"step": "cyclo[CCHCHCHCH]* → cyclo[CCCHCHCH]* + H*", "times": "2", "rev-vdW-DF2": [-0.36, 1.36, 0.0, 2.3, 3.9], "r²SCAN+rVV10": [-0.53, 1.3, 0.6, 2.8, 4.3], "optB88-vdW": [-0.41, 1.38, -0.2, 2.1, 3.7], "RPBE": [-0.24, 1.52, -1.7, 0.9, 2.7], "bonds_at_the_saddle": "C–H 1.65 Å", "log10_prefactor": 14.2}, {"step": "cyclo[CCCHCHCH]* → CHCHCHCC*", "times": "2", "rev-vdW-DF2": [0.57, 2.04, -7.7, -4.1, -1.5], "r²SCAN+rVV10": [0.56, 2.16, -9.0, -5.1, -2.4], "optB88-vdW": [0.51, 1.98, -7.1, -3.5, -1.0], "RPBE": [0.62, 2.1, -8.4, -4.6, -1.9], "bonds_at_the_saddle": "C–C 2.36 Å", "log10_prefactor": 13.8}, {"step": "CHCHCHCC* → CHCHCC* + CH*", "times": "2", "rev-vdW-DF2": [-0.56, 1.56, -2.7, 0.1, 2.1], "r²SCAN+rVV10": [-0.68, 1.55, -2.5, 0.3, 2.2], "optB88-vdW": [-0.58, 1.56, -2.6, 0.2, 2.1], "RPBE": [-0.55, 1.67, -3.7, -0.8, 1.3], "bonds_at_the_saddle": "C–C 2.07 Å", "log10_prefactor": 13.9}, {"step": "CHCHCC* → C2H2* + C2*", "times": "2", "rev-vdW-DF2": [0.3, 1.27, 0.2, 2.6, 4.2], "r²SCAN+rVV10": [0.31, 1.28, 0.2, 2.5, 4.2], "optB88-vdW": [0.14, 1.19, 3.3, 4.8], "RPBE": [0.45, 1.28, 0.1, 2.5, 4.1], "bonds_at_the_saddle": "C–C 2.15 Å", "log10_prefactor": 13.7}, {"step": "C2H2* → C2H2(g)", "times": "2", "rev-vdW-DF2": [2.91, 2.91, -13.5, -8.2, -4.4], "r²SCAN+rVV10": [3.1, 3.1, -15.5, -9.8, -5.8], "optB88-vdW": [2.95, 2.95, -13.9, -8.5, -4.7], "RPBE": [2.28, 2.28, -6.8, -2.7, 0.2], "log10_prefactor": 17.4}, {"step": "2 H* → H2*", "times": "2", "rev-vdW-DF2": [0.8, 2.4, 4.2, 5.6], "r²SCAN+rVV10": [0.92, 1.19, 0.9, 3.0, 4.5], "optB88-vdW": [0.87, 1.13, 1.5, 3.5, 5.0], "RPBE": [0.73, 2.3, 4.2, 5.6], "bonds_at_the_saddle": "H–H 0.92 Å", "log10_prefactor": 13.4}, {"step": "H2* → H2(g)", "times": "2", "rev-vdW-DF2": [0.05, 0.05, 11.5, 11.4, 11.3], "r²SCAN+rVV10": [0.05, 0.05, 11.5, 11.4, 11.3], "optB88-vdW": [0.06, 0.06, 11.3, 11.3, 11.2], "RPBE": [-0.01, 0.0, 12.1, 11.9, 11.8], "log10_prefactor": 11.8}, {"step": "Ni* → Ni(s)", "reaction_energy_eV": {"rev-vdW-DF2": 0.06, "r²SCAN+rVV10": -0.2, "optB88-vdW": 0.13, "RPBE": 0.2}}, {"step": "1/3 Ni(s) + Al* → 1/3 NiAl3(s)", "times": "3", "reaction_energy_eV": {"rev-vdW-DF2": -0.47, "r²SCAN+rVV10": -0.54, "optB88-vdW": -0.41, "RPBE": -0.43}}]}, {"dose": "Al(N(CH3)2)3", "sum": "3 Al(N(CH3)2)3(g) + 2 CH* → 3 Al* + 9 CH3NCH2(g) + C2H2(g) + 9/2 H2(g)", "steps": [{"step": "Al(N(CH3)2)3(g) → Al(N(CH3)2)3*", "times": "3", "rev-vdW-DF2": [-3.16, 0.0, 1.7, 3.3, 4.4], "r²SCAN+rVV10": [-3.33, 0.0, 0.6, 2.4, 3.6], "optB88-vdW": [-3.27, 0.0, 1.0, 2.7, 3.9], "RPBE": [-1.57, 0.0, 4.8, 4.8, 4.7]}, {"step": "Al(N(CH3)2)3* → Al(N(CH3)2)2* + N(CH3)2*", "times": "3", "rev-vdW-DF2": [-0.27, 0.89, 4.2, 5.8, 6.9], "r²SCAN+rVV10": [-0.32, 0.87, 4.5, 6.0, 7.1], "optB88-vdW": [-0.15, 0.94, 3.7, 5.4, 6.5], "RPBE": [-0.21, 0.92, 3.9, 5.5, 6.7], "bonds_at_the_saddle": "Al–N 2.92 Å", "log10_prefactor": 13.6}, {"step": "Al(N(CH3)2)2* → Al(N(CH3)2)* + N(CH3)2*", "times": "3", "rev-vdW-DF2": [-0.12, 0.71, 6.9, 8.1, 9.0], "r²SCAN+rVV10": [-0.09, 0.87, 5.2, 6.7, 7.8], "optB88-vdW": [-0.11, 0.68, 7.1, 8.3, 9.2], "RPBE": [-0.24, 0.73, 6.7, 8.0, 8.8], "bonds_at_the_saddle": "Al–N 2.97 Å", "log10_prefactor": 14.3}, {"step": "Al(N(CH3)2)* → Al* + N(CH3)2*", "times": "3", "rev-vdW-DF2": [-0.52, 0.74, 6.0, 7.3, 8.2], "r²SCAN+rVV10": [-0.48, 0.92, 4.0, 5.7, 6.9], "optB88-vdW": [-0.52, 0.71, 6.3, 7.5, 8.4], "RPBE": [-0.66, 0.69, 6.5, 7.7, 8.6], "bonds_at_the_saddle": "Al–N 2.94 Å", "log10_prefactor": 13.8}, {"step": "N(CH3)2* → CH3NCH2* + H*", "times": "9", "rev-vdW-DF2": [-0.18, 1.07, 3.3, 5.1, 6.4], "r²SCAN+rVV10": [-0.17, 1.13, 2.7, 4.6, 6.0], "optB88-vdW": [-0.26, 1.03, 3.8, 5.5, 6.7], "RPBE": [-0.09, 3.1, 4.9, 6.2], "bonds_at_the_saddle": "C–H 2.08 Å", "log10_prefactor": 14.5}, {"step": "CH3NCH2* → CH3NCH2(g)", "times": "9", "rev-vdW-DF2": [2.53, 2.53, -8.2, -3.7, -0.5], "r²SCAN+rVV10": [2.68, 2.68, -9.8, -5.0, -1.6], "optB88-vdW": [2.59, 2.59, -9.0, -4.3, -1.0], "RPBE": [1.76, 1.76, -0.1, 3.0, 5.2], "log10_prefactor": 18.5}, {"step": "CH* → C* + H*", "rev-vdW-DF2": [0.57, 1.95, -6.3, -2.9, -0.5], "r²SCAN+rVV10": [0.58, 2.11, -8.0, -4.3, -1.7], "optB88-vdW": [0.5, 1.93, -6.1, -2.7, -0.3], "RPBE": [0.61, 2.03, -7.1, -3.6, -1.0], "bonds_at_the_saddle": "C–H 1.79 Å", "log10_prefactor": 14.3}, {"step": "CH* + C* → CHC*", "rev-vdW-DF2": [1.52, 2.9, -17.6, -12.2, -8.4], "r²SCAN+rVV10": [1.87, 3.25, -21.4, -15.3, -11.1], "optB88-vdW": [1.58, 2.99, -18.6, -13.0, -9.1], "RPBE": [1.44, 2.84, -16.9, -11.6, -7.9], "bonds_at_the_saddle": "C–C 1.99 Å", "log10_prefactor": 13.3}, {"step": "CHC* + H* → C2H2*", "rev-vdW-DF2": [-0.66, 0.93, 3.1, 4.8, 6.0], "r²SCAN+rVV10": [-0.63, 0.98, 2.6, 4.4, 5.7], "optB88-vdW": [-0.65, 0.95, 2.9, 4.6, 5.8], "RPBE": [-0.62, 1.01, 2.3, 4.1, 5.4], "bonds_at_the_saddle": "C–H 1.86 Å", "log10_prefactor": 13.0}, {"step": "C2H2* → C2H2(g)", "values": "as above"}, {"step": "2 H* → H2*", "times": "9/2", "values": "as above"}, {"step": "H2* → H2(g)", "times": "9/2", "values": "as above"}]}, {"dose": "H2", "sum": "2 H2(g) + 2 C2* → 2 C2H2(g)", "steps": [{"step": "H2(g) → H2*", "times": "2", "rev-vdW-DF2": [-0.05, 0.0, 5.8, 5.7, 5.7], "r²SCAN+rVV10": [-0.05, 0.0, 5.8, 5.7, 5.7], "optB88-vdW": [-0.06, 0.0, 5.8, 5.7, 5.7], "RPBE": [0.01, 0.01, 5.8, 5.7, 5.7]}, {"step": "H2* → 2 H*", "times": "2", "rev-vdW-DF2": [-0.8, 0.24, 8.2, 8.4, 8.6], "r²SCAN+rVV10": [-0.92, 0.27, 7.9, 8.2, 8.4], "optB88-vdW": [-0.87, 0.26, 8.0, 8.3, 8.5], "RPBE": [-0.73, 0.32, 7.3, 7.7, 8.0], "bonds_at_the_saddle": "H–H 0.92 Å", "log10_prefactor": 10.6}, {"step": "C2* + H* → CHC*", "times": "2", "rev-vdW-DF2": [-0.35, 0.69, 5.4, 6.7, 7.6], "r²SCAN+rVV10": [-0.42, 0.62, 6.1, 7.3, 8.1], "optB88-vdW": [-0.23, 0.74, 4.8, 6.2, 7.2], "RPBE": [-0.44, 0.69, 5.4, 6.7, 7.6], "bonds_at_the_saddle": "C–H 1.71 Å", "log10_prefactor": 12.8}, {"step": "CHC* + H* → C2H2*", "times": "2", "values": "as above"}, {"step": "C2H2* → C2H2(g)", "times": "2", "values": "as above"}]}]}, "competing_reactions": {"fastest_steps_of_each_reactant_and_ligand": {"NiCp2*": [{"step": "NiCp2* → Ni(Cp)* + (Cp)*", "note": "Its top is the highest of several saddles.", "rev-vdW-DF2": [-3.15, 2.4, 4.3, 5.6], "r²SCAN+rVV10": [-3.32, 1.0, 3.4, 5.1, 6.3], "optB88-vdW": [-3.19, 2.8, 4.7, 5.9], "RPBE": [-2.71, -0.3, 2.0, 3.7], "bonds_at_the_saddle": "Ni–C 2.16 Å", "log10_prefactor": 13.9}, {"step": "NiCp2* → Ni(cyclo[CCHCHCHCH])(Cp)* + H*", "values": "as above"}, {"step": "NiCp2* → NiCp2(g)", "rev-vdW-DF2": [1.91, 1.91, -1.6, 1.8, 4.2], "r²SCAN+rVV10": [1.6, 1.6, 1.6, 4.5, 6.5], "optB88-vdW": [1.95, 1.95, -2.1, 1.4, 3.9], "RPBE": [0.85, 0.85, 9.7, 11.2, 12.2], "log10_prefactor": 18.6}], "Al(N(CH3)2)3*": [{"step": "Al(N(CH3)2)3* → Al(N(CH3)2)2* + N(CH3)2*", "values": "as above"}, {"step": "Al(N(CH3)2)3* → Al(N(CH3)2)3(g)", "rev-vdW-DF2": [3.16, 3.16, -13.7, -8.0, -4.0], "r²SCAN+rVV10": [3.33, 3.33, -15.5, -9.5, -5.3], "optB88-vdW": [3.27, 3.27, -14.9, -9.0, -4.9], "RPBE": [1.57, 1.57, 3.2, 5.9, 7.9], "log10_prefactor": 19.8}], "H2*": [{"step": "H2* → H2(g)", "values": "as above"}, {"step": "H2* → 2 H*", "values": "as above"}], "(Cp)*": [{"step": "(Cp)* → cyclo[CCHCHCHCH]* + H*", "rev-vdW-DF2": [0.04, 1.57, -2.0, 0.7, 2.6], "r²SCAN+rVV10": [0.0, 1.54, -1.6, 1.0, 2.9], "optB88-vdW": [-0.01, 1.61, -2.4, 0.3, 2.3], "RPBE": [-0.03, 1.7, -3.4, -0.5, 1.6], "bonds_at_the_saddle": "C–H 1.53 Å", "log10_prefactor": 14.5}, {"step": "(Cp)* → CHCHCHCHCH*", "rev-vdW-DF2": [0.2, 1.62, -3.2, -0.3, 1.7], "r²SCAN+rVV10": [0.08, 1.6, -3.1, -0.2, 1.8], "optB88-vdW": [0.13, 1.63, -3.4, -0.4, 1.7], "RPBE": [0.31, 1.69, -4.0, -1.0, 1.2], "bonds_at_the_saddle": "C–C 2.15 Å", "log10_prefactor": 13.9}], "N(CH3)2*": [{"step": "N(CH3)2* → CH3NCH2* + H*", "values": "as above"}]}, "the_precursor_alone": {"about": "One dose and purge of the precursor on the clean face at 400 °C, in rev-vdW-DF2's simulation.", "gases_given_off_less_taken_up_per_nm2": {"NiCp2(g)": -3.0, "CpH(g)": 2.7, "H2(g)": 1.7, "AlCp(g)": 0.22}, "left_on_each_nm2": {"cyclo[CCCHCHCH]*": 3.0, "Ni*": 0.2, "CH*": 0.13, "CHCHCH*": 0.05}, "one_of_its_routes": "Ni2Al3(s) + NiCp2(g) → 3 NiAl(s) + CpH(g) + cyclo[CCCHCHCH]* + 1/2 H2(g)", "steps": [{"step": "NiCp2(g) → NiCp2*", "values": "as above"}, {"step": "NiCp2* → Ni(Cp)* + (Cp)*", "values": "as above"}, {"step": "Ni(Cp)* → Ni(cyclo[CCHCHCHCH])* + H*", "values": "as above"}, {"step": "Ni(cyclo[CCHCHCHCH])* → Ni* + cyclo[CCHCHCHCH]*", "values": "as above"}, {"step": "cyclo[CCHCHCHCH]* → cyclo[CCCHCHCH]* + H*", "values": "as above"}, {"step": "(Cp)* + H* → CpH*", "rev-vdW-DF2": [0.13, 0.9, 3.5, 5.2, 6.4], "r²SCAN+rVV10": [0.09, 0.91, 3.3, 5.1, 6.3], "optB88-vdW": [0.19, 0.92, 3.2, 4.9, 6.2], "RPBE": [0.09, 0.82, 4.3, 5.9, 7.0], "bonds_at_the_saddle": "C–H 1.67 Å", "log10_prefactor": 13.1}, {"step": "CpH* → CpH(g)", "rev-vdW-DF2": [1.99, 1.99, -2.6, 1.0, 3.4], "r²SCAN+rVV10": [2.13, 2.13, -4.2, -0.3, 2.4], "optB88-vdW": [2.02, 2.02, -3.0, 0.7, 3.2], "RPBE": [1.03, 1.03, 7.6, 9.4, 10.6], "log10_prefactor": 18.5}, {"step": "2 H* → H2*", "times": "1/2", "values": "as above"}, {"step": "H2* → H2(g)", "times": "1/2", "values": "as above"}, {"step": "Ni* → Ni(s)", "values": "as above"}, {"step": "Ni2Al3(s) → 2 NiAl(s) + Al*", "reaction_energy_eV": {"rev-vdW-DF2": 0.41, "r²SCAN+rVV10": 0.47, "optB88-vdW": 0.44, "RPBE": 0.33}}, {"step": "1/3 Ni(s) + Al* → 1/3 NiAl3(s)", "times": "3", "values": "as above"}, {"step": "1/2 NiAl3(s) → 1/2 NiAl(s) + Al*", "times": "2", "reaction_energy_eV": {"rev-vdW-DF2": 0.09, "r²SCAN+rVV10": 0.14, "optB88-vdW": 0.04, "RPBE": 0.05}}]}, "by_thermodynamics": {"about": "Each reactant's most favourable overall reaction by itself or with the film, whatever its rate, among the calculated solids and this network's gases, by rev-vdW-DF2's free energy at 300 °C.", "NiCp2": {"reaction": "Ni2Al3(s) + NiCp2(g) → 3 NiAl(s) + 15/2 C(s) + 5/2 CH4(g)", "electronic energy, and free energy at 200, 300 and 400 °C with each gas at 1 bar, in eV": {"rev-vdW-DF2": [-6.35, -7.07, -7.21, -7.33], "r²SCAN+rVV10": [-6.23, -6.95, -7.09, -7.21], "optB88-vdW": [-6.35, -7.07, -7.21, -7.33], "RPBE": [-5.18, -5.9, -6.04, -6.17]}, "agreement": "The functionals agree on the sign at 300 °C, where they differ by up to 1.17 eV, or 17% of its mean size."}, "Al(N(CH3)2)3": {"reaction": "4 Ni2Al3(s) + [Al(N(CH3)2)3]2(g) → 8 NiAl(s) + 6 AlN(s) + 3 C(s) + 9 CH4(g)", "electronic energy, and free energy at 200, 300 and 400 °C with each gas at 1 bar, in eV": {"rev-vdW-DF2": [-16.7, -22.25, -23.23, -24.19], "r²SCAN+rVV10": [-18.12, -23.66, -24.64, -25.6], "optB88-vdW": [-17.19, -22.74, -23.72, -24.68], "RPBE": [-16.14, -21.69, -22.67, -23.63]}, "agreement": "The functionals agree on the sign at 300 °C, where they differ by up to 1.97 eV, or 8% of its mean size."}, "H2": "none"}, "decomposition_in_the_gas": {"method": "Single points in Gaussian bases in our DFT code, on PBE0-D3(BJ) structures, for the single steps that a search with the learned potential OrbMol-v2 found likeliest. Saddles have transition-state theory's rates, and bonds that break without one a ceiling, from rejoining at every collision. The rates are for 10 Pa of the vapour in 100 Pa of N2, and are forward ones alone, so less is lost where the products rejoin. Surfaces, chains and routes of several steps aren't counted, and can be far faster. Against 5 measured rates of silanes' and aluminium alkyls' eliminations at high pressure, the rates were off by a mean factor of 18.1 in ωB97M-V, 19.8 in PBE0-D3(BJ) and 86.0 in r²SCAN-D4. As free-energy barriers, in ωB97M-V, 8 differences between them of over 0.2 eV (0.68 on average) were 29% off, and 100% had the right sign. So ωB97M-V missed our pass mark (tenfold, with differences under 50% off and 85% right in sign). No transition metal's rate was checked, nor the slowing at low pressure. These rates aren't in the simulation.", "NiCp2": {"fastest_at_400_°C": "NiCp2 → NiCp + Cp", "doubts": ["Some of these results are doubtful; see the notes after them."], "log10 of a ceiling on the calculated channels' forward rate per second at 200, 300 and 400 °C": {"ωB97M-V": [-16.3, -10.0, -5.5], "PBE0-D3(BJ)": [-17.3, -10.8, -6.2], "r²SCAN-D4": [-20.6, -13.5, -8.5], "ωB97M(2)": [-19.8, -12.8, -7.9], "CCSD(T)": [-20.6, -13.5, -8.5]}, "notes_on_the_results": {"doubts": ["ωB97M-V's energy of NiCp2 → NiCp + Cp is 38 kJ/mol below CCSD(T)'s 390 (both electronic), so the main value is unsure."]}}, "Al(N(CH3)2)3": {"fastest_at_400_°C": "Al(N(CH3)2)3 → AlH(N(CH3)2)2 + CH3NCH2", "doubts": ["These are the rates of the route through single Al(N(CH3)2)3 alone, and neither the vapour's rate nor a ceiling on it: at 300 °C it's mostly oligomers, which may decompose far faster by themselves.", "Some of these results are doubtful; see the notes after them."], "log10 of the calculated channels' forward rate per second at 200, 300 and 400 °C": {"ωB97M-V": [-10.5, -5.0, -1.2], "PBE0-D3(BJ)": [-9.6, -4.3, -0.5], "r²SCAN-D4": [-8.3, -3.2, 0.4], "ωB97M(2)": [-10.5, -5.0, -1.2], "CCSD(T)": [-10.8, -5.3, -1.4]}, "notes_on_the_results": {"doubts": ["The splitting of Al2(N(CH3)2)6 isn't counted as decomposition. In ωB97M-V, under 0.1% of the formula units in 10 Pa are single Al(N(CH3)2)3 at 100 °C, and 16.8% at 400 °C. The total lacks their reactions with each other, and the oligomers' own channels."]}}, "H2": {"fastest_at_400_°C": "H2 → 2 H", "log10 of a ceiling on the calculated channels' forward rate per second at 200, 300 and 400 °C": {"ωB97M-V": [-39.8, -31.6, -25.8], "PBE0-D3(BJ)": [-38.0, -30.1, -24.5], "r²SCAN-D4": [-39.4, -31.3, -25.6], "ωB97M(2)": [-39.8, -31.6, -25.8], "CCSD(T)": [-40.2, -31.9, -26.1]}}}}, "simulated_growth": {"about": "Simulated every 25 °C. Growth is the metal's atoms a nm² in the last cycle, and counts from 0.15. It's unlimited, as in chemical vapour deposition, if it's over 30 or if a dose of the precursor by itself still deposits over a quarter as much after 200 to 1,900 s of it, on the shared steps, which lack any traps or routes that this cycle's add. That deposit may then still be changing, by tenfold or more. What one reactant deposits otherwise is named at about that share, and etching is a net loss of the metal. Such rates assume an endless supply of gas. Self-limited growth needn't be saturated, since the cycle may clear the residues that stop a reactant by itself. A window is where growth is self-limited, the metal's share of the deposit is within 9 at.% of the film's, the precursor doesn't go on depositing with its residues, and no foreign solid is named. One is named only if it's favoured at the end of every dose (in unlimited growth, of the precursor's), among the elements and the incomplete set of compounds, nearly all binary, that were calculated. The face also has to hold over one atom a nm² of each of its foreign elements, even if only in whole ligands, so a solid may be favoured within a window too. Of several, the one that gains most for each of its atoms is named, though another may be more stable. All four functionals put every checked deposition from a halide, a carbonyl or RuO4 too far uphill, by about half of its enthalpy's mean size, so a lack of growth, or etching, may be false even where they agree.", "doubt": "The precursor's carbon has no sink in the model's main runs, so any that stays shuts the face, and limits the growth by assumption. A lack of deposition by the precursor alone, or a window's upper end, is therefore no sign that it's stable. In the other limit, if its carbon can also become graphite with no barrier, which may be too easy, the precursor alone first goes on depositing at 450 °C in rev-vdW-DF2. Only bare C atoms and chains become graphite, so any other fragments can jam the face, and delay that by over 100 K. Near or below the simulated amounts of N*, DFT's layers rebuild the face or react, so their saturation is unsure, and a real face may go on reacting.", "rev-vdW-DF2": {"°C": [100, 150, 200, 250, 300, 350, 400], "Ni in a cycle": [0, 0.0067, 0, 0, 0, 0, 0], "Al in a cycle": [0, 0, 0, 0, 0.025, 0.42, 6.2], "Ni from the precursor alone, with no sink for its carbon": [0, 0, 0, 0, 0, 0, 0], "Ni from the precursor alone, if its residues can form solids, and its carbon graphite, with no barrier": [0, 0, 0, 0, 0, 0, 0], "atoms from Al(N(CH3)2)3 alone, in one dose after a long exposure of the clean face": [0, 0, 0, 0, 0, 0.021, 0.14], "still_changing_in_the_last_cycle": "175, 250, 300 to 325, 375 to 400 and 550 °C", "C left in broken ligands by its first dose": [15, 15, 15], "at_350_°C_where_the_cycles_give_no_growth": {"left_on_each_nm2": {"Al*": 12, "cyclo[CCCHCHCH]*": 3.0, "Al(N(CH3)2)3*": 1.3, "CH*": 0.35}, "most_limiting_step": "NiCp2* → Ni(Cp)* + (Cp)*, in the dose and purge of NiCp2. Its barrier on the bare face is 1.10 eV. Made ten times faster both ways, it raises the growth a few cycles later from 6.5e-06 to 6.3e-05, the most of 58 tried that pile up no residue. Over the last 20 of 200 more cycles the mean growth is 8.6e-05 with that haste, and 9.1e-06 without."}}, "r²SCAN+rVV10": {"outcomes": {"50 to 125 °C": "no growth of Ni2Al3, with solid AlN favoured", "150 to 375 °C": "no growth of Ni2Al3, with solid C favoured", "400 to 425 °C": "the cycles deposit an excess of the co-reactant's metal, with solid C favoured", "450 °C": "the cycles deposit an excess of the co-reactant's metal, with solid C favoured; the co-reactant by itself, from the clean face, goes on depositing its own metal", "475 to 550 °C": "the cycles deposit an excess of the co-reactant's metal, with solid Al4C3 favoured; the co-reactant by itself, from the clean face, goes on depositing its own metal", "575 °C": "the cycles deposit an excess of the co-reactant's metal, with solid AlN favoured; the co-reactant by itself, from the clean face, goes on depositing its own metal", "600 °C": "the cycles deposit an excess of the co-reactant's metal, with solid AlN favoured", "625 to 650 °C": "no growth of Ni2Al3, with solid AlN favoured"}, "°C": [100, 150, 200, 250, 300, 350, 400], "Ni in a cycle": [0, 0, 0, 0, 0, 0], "Al in a cycle": [0, 0, 0, 0.047, 0.12, 1.3], "Ni from the precursor alone, with no sink for its carbon": [0, 0, 0, 0.011, 0, 0, 0], "Ni from the precursor alone, if its residues can form solids, and its carbon graphite, with no barrier": [0, 0, 0, 0.011, 0, 0, 0.009], "still_changing_in_the_last_cycle": "250, 300 to 350 and 625 °C", "C left in broken ligands by its first dose": [0, 0.71, 3.1, 7.0, 12, 13], "at_375_°C_where_the_cycles_give_no_growth": {"left_on_each_nm2": {"cyclo[CCCHCHCH]*": 2.2, "CH*": 1.3, "Al(N(CH3)2)3*": 1.2}, "most_limiting_step": "NiCp2* → Ni(Cp)* + (Cp)*, in the dose and purge of NiCp2. Its barrier on the bare face is 1.00 eV. Made ten times faster both ways, it raises the growth a few cycles later from 1.2e-06 to 1.2e-05, the most of 55 tried that pile up no residue. Over the last 20 of 200 more cycles the mean growth is 1.3e-05 with that haste, and 1.3e-06 without."}}, "optB88-vdW": {"outcomes": {"50 to 125 °C": "no growth of Ni2Al3, with solid AlN favoured", "150 to 375 °C": "no growth of Ni2Al3, with solid C favoured", "400 to 425 °C": "the cycles deposit an excess of the co-reactant's metal, with solid C favoured", "450 to 475 °C": "the cycles deposit an excess of the co-reactant's metal, with solid C favoured; the co-reactant by itself, from the clean face, goes on depositing its own metal", "500 °C": "the cycles deposit an excess of the co-reactant's metal, with solid AlN favoured; the co-reactant by itself, from the clean face, goes on depositing its own metal", "550 °C": "self-limited growth, with solid AlN favoured", "575 °C": "no growth of Ni2Al3, with solid AlN favoured", "600 °C": "self-limited growth, off the film's composition, with solid AlN favoured", "625 to 650 °C": "self-limited growth, with solid AlN favoured"}, "°C": [100, 150, 200, 250, 300, 350, 400], "Ni in a cycle": [0, 0, 0, 0, 0, 0, 0], "Al in a cycle": [0, 0, 0, 0, 0, 0.018, 3.1], "Ni from the precursor alone, with no sink for its carbon": [0, 0, 0, 0, 0, 0, 0], "Ni from the precursor alone, if its residues can form solids, and its carbon graphite, with no barrier": [0, 0, 0, 0, 0, 0, 0], "C left in broken ligands by its first dose": [15, 16, 16], "at_375_°C_where_the_cycles_give_no_growth": {"left_on_each_nm2": {"Al*": 9.2, "cyclo[CCCHCHCH]*": 2.8, "Al(N(CH3)2)3*": 1.2, "CH*": 0.54}, "most_limiting_step": "NiCp2* → Ni(Cp)* + (Cp)*, in the dose and purge of NiCp2. Made ten times faster both ways, it raises the growth a few cycles later from 9.1e-05 to 0.00088, the most of 54 tried that pile up no residue. Over the last 20 of 200 more cycles the mean growth is 0.0013 with that haste, and 0.00014 without."}}, "RPBE": {"outcomes": {"50 °C": "no growth of Ni2Al3", "75 to 100 °C": "no growth of Ni2Al3, with solid AlN favoured", "125 to 425 °C": "no growth of Ni2Al3, with solid C favoured", "450 to 475 °C": "the cycles deposit an excess of the co-reactant's metal, with solid C favoured; the co-reactant by itself, from the clean face, goes on depositing its own metal", "500 to 525 °C": "the cycles deposit an excess of the co-reactant's metal, with solid AlN favoured; the co-reactant by itself, from the clean face, goes on depositing its own metal", "550 to 650 °C": "no growth of Ni2Al3, with solid AlN favoured"}, "°C": [100, 150, 200, 250, 300, 350, 400], "Ni in a cycle": [0, 0, 0, 0, 0, 0, 0], "Al in a cycle": [0, 0, 0, 0, 0, 0.0062], "Ni from the precursor alone, with no sink for its carbon": [0, 0, 0, 0, 0, 0, 0], "Ni from the precursor alone, if its residues can form solids, and its carbon graphite, with no barrier": [0, 0, 0, 0, 0, 0, 0], "still_changing_in_the_last_cycle": "75, 325 and 475 to 575 °C", "C left in broken ligands by its first dose": [0, 0, 0, 0, 0], "at_400_°C_where_the_cycles_give_no_growth": {"left_on_each_nm2": {"Al*": 11, "CH*": 4.1, "N*": 0.69, "C*": 0.092}}}, "rev-vdW-DF2, if every adsorbate crowds every other": {"50 °C": "no growth of Ni2Al3, with solid AlN favoured", "75 to 150 °C": "no growth of Ni2Al3", "175 to 375 °C": "no growth of Ni2Al3, with solid C favoured", "400 °C": "the cycles deposit an excess of the co-reactant's metal, with solid C favoured", "425 to 525 °C": "the cycles deposit an excess of the co-reactant's metal, with solid C favoured; the co-reactant by itself, from the clean face, goes on depositing its own metal", "550 to 650 °C": "the cycles deposit an excess of the co-reactant's metal, with solid AlN favoured; the co-reactant by itself, from the clean face, goes on depositing its own metal"}}, "one_simulated_cycle": {"about": "Only the largest amounts are given.", "doses": [{"dose": "NiCp2", "gases_given_off_less_taken_up": {"H2(g)": 0.31, "AlCp(g)": 0.23, "C2H2(g)": 0.12}, "left_after_its_purge": {"Al*": 11, "N*": 11, "C*": 3.1, "CH*": 0.71, "C2*": 0.25}, "change_in_solids": {"Al(s)": -0.7, "NiAl3(s)": 0.16}}, {"dose": "Al(N(CH3)2)3", "gases_given_off_less_taken_up": {"H2(g)": 3.0, "CH3NCH2(g)": 2.2, "Al(N(CH3)2)3(g)": -1.0, "HCN(g)": 0.78, "C2H2(g)": 0.48}, "left_after_its_purge": {"Al*": 12, "N*": 11, "C*": 3.1, "CH*": 0.68, "C2*": 0.32}, "change_in_solids": {"Al(s)": 0.99}}, {"dose": "H2", "gases_given_off_less_taken_up": {"H2(g)": -0.36, "C2H2(g)": 0.16, "HCN(g)": 0.13}, "left_after_its_purge": {"Al*": 12, "N*": 11, "C*": 3.0, "CH*": 0.96}, "change_in_solids": {}}]}, "simulated_window_up_to_400_°C": {"rev-vdW-DF2": "none", "r²SCAN+rVV10": "none", "optB88-vdW": "none", "RPBE": "none", "agreement": "No functional has one.", "rev-vdW-DF2, if every adsorbate crowds every other": "none"}}